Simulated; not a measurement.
{"formula": "KMgFe2Cl8", "space_group": "C2/m", "property": "orbital make-up of the electronic states", "method": {"name": "r²SCAN+U+rVV10 (U = 2.5 eV on Fe), with Löwdin's projections of the states", "program": "our DFT code", "known_error": "In our tests on eleven compounds of Cr to Ni, VASP's U, which acts on other orbitals than our DFT code's, gave the d states 1 to 9 points more of the valence edge, in one made the lowest empty state another band's, and moved the d states' centre up by up to 0.4 eV and the anion's p down by up to 0.6 in the five where those were compared, while another choice of orbitals often changes a share by 10 to 60% of itself."}, "notes": ["Our DFT code projects the states on free atoms' orbitals, made orthogonal by Löwdin's method, and our own script averages over energy, so counts and shares are approximate.", "A shell's centre is the mean energy of the middle 80% of its filled states, over all its element's atoms, and its marks are the means around their 10% and 90% points. Its count includes its share of the bonds, so a formally empty shell has one too.", "Energies are from the Fermi level, and states are counted down to −12 eV, or −17 for K 3p and Cl 3p. A shell may have gaps between its marks, so its centre is a mean and needn't be a level. Weight in a distant band can pull a mark far out, and the centre too.", "The U lowers the filled states of the shell that it acts on and raises the empty ones, so these figures depend on its size.", "Densities of states are of both spins, and are converged to about 5%, except beside narrow peaks and in dips. Those at the Fermi level are averaged over about 0.1 eV, so beside a steep edge they take in its tail.", "The empty d shell of K isn't projected on, though those of Ca, Sr and Ba are. So the other atoms' figures take in part of that weight, and can read up to about a fifth higher than they would beside one of those three.", "The rest of the states lies in shells that aren't named, such as most elements' outer s, or in no orbital, as between the atoms. Most metals' empty p shells aren't projected on, so their neighbours' counts and shares take in part of that weight.", "The remaining notes are on the crystal's structure and ground state.", "r²SCAN+U+rVV10 can choose the wrong magnetic order, or give one to a crystal that really has none."], "caution": "The crystal's structure or ground state is in some doubt; see the notes after the results.", "structure": {"cell": {"a": 9.974, "b": 7.11, "c": 8.897, "beta": 96.87}, "sites": [["K", "2a", 0, 0, 0], ["Mg", "2c", 0, 0, 0.5], ["Fe", "4i", 0.3853, 0, 0.7164], ["Cl", "4i", 0.2469, 0, 0.496], ["Cl", "4i", 0.3125, 0, 0.9416], ["Cl", "8j", 0.0241, 0.243, 0.7071]], "relaxed_in": "r²SCAN+U+rVV10 (U = 2.5 eV on Fe)", "starting_structure": "a calculated one from the Alexandria database"}, "values": {"filled_shells": {"K 3p": {"electrons_per_atom": 6.0, "centre_eV": -12.81, "lower_mark_eV": -12.9, "upper_mark_eV": -12.7}, "Fe 3d": {"electrons_per_atom": 5.9, "centre_eV": -5.56, "lower_mark_eV": -6.7, "upper_mark_eV": -1.7}, "Cl 3p": {"electrons_per_atom": 5.6, "centre_eV": -2.99, "lower_mark_eV": -4.8, "upper_mark_eV": -1.8}}, "states_at_the_fermi_level_per_eV_per_atom": 0.74, "mean_states_per_eV_per_atom_in_ranges_from_the_fermi_level": {"−1.5 to 0 eV": 0.065, "−0.3 to 0 eV": 0.25, "0 to 0.3 eV": 0.3, "0 to 1.5 eV": 0.06}, "shares_at_the_fermi_level_percent": {"Fe 3d": 81, "Cl 3p": 17, "the rest": 1}, "states_at_the_fermi_level_per_eV_per_atom_of_its_element": {"Fe 3d": 3.59, "Cl 3p": 0.19}}, "ground_state": {"method": "r²SCAN+U+rVV10", "program": "our DFT code", "energy_above_hull_meV_per_atom": 88, "magnetic_order": "ferromagnetic", "kind_of_order_is_decided_in_this_method": false}, "notes_on_the_results": {"notes": ["Within 1.5 eV of the Fermi level the density of states, per eV and atom and averaged over about 0.1 eV, is highest (0.74) at the Fermi level. It stays above half of that from −0.08 to +0.13 eV. Unaveraged, it is under 0.002, as in a gap or a very light band, from about +0.13 to +1.68 eV.", "The remaining notes are on the crystal's structure and ground state.", "The magnetic order is undecided, since the lowest states are too close to rank with confidence.", "The electrons with a U may settle in several states, and this is the lowest that a search found in this cell.", "The ground state's Fermi level lies about 0.1 eV above a gap of about 1.2 eV, with 1 electron between them for every 12 atoms, and less than 0.1 eV below a gap of about 1.6 eV, with 1 hole between them for every 12 atoms.", "The crystal comes out as a metal with its U, which suits insulators: a U favours moments, and an order of charges or orbitals that would open a gap can be missed."]}, "run_times": {"this_property": ["Our DFT code, r²SCAN+U+rVV10 single point with density of states (12 atoms, 144 k-points, 1,152-point k-mesh for the density of states, spin-polarised): 2.2 min on 16 vCPUs (Intel Xeon)."]}}